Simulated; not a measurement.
{"formula": "Hf3Mn2Ga4", "space_group": "C2/m", "property": "orbital make-up of the electronic states", "method": {"name": "r²SCAN, with Löwdin's projections of the states", "program": "our DFT code", "known_error": "In our tests on 61 crystals, our DFT code and VASP agreed within 0.05 eV on a centre and 1 point on a share nine times in ten, but another choice of orbitals often changes a share by 10 to 60% of itself, and typically moves a centre by 0.1 eV, or by 0.3 for an early metal's d and 0.7 for a metal's p."}, "notes": ["Our DFT code projects the states on free atoms' orbitals, made orthogonal by Löwdin's method, and our own script averages over energy, so counts and shares are approximate.", "A shell's centre is the mean energy of the middle 80% of its filled states, over all its element's atoms, and its marks are the means around their 10% and 90% points. Its count includes its share of the bonds, so a formally empty shell has one too.", "Energies are from the Fermi level, and states are counted down to −12 eV, or −17 for Hf 5d, Ga 4s and Ga 4p. A shell may have gaps between its marks, so its centre is a mean and needn't be a level. Weight in a distant band can pull a mark far out, and the centre too.", "Densities of states are of both spins, and are converged to about 5%, except beside narrow peaks and in dips. Those at the Fermi level are averaged over about 0.1 eV, so beside a steep edge they take in its tail.", "The rest of the states lies in shells that aren't named, such as most elements' outer s, or in no orbital, as between the atoms. Most metals' empty p shells aren't projected on, so their neighbours' counts and shares take in part of that weight.", "These states are calculated without spin–orbit coupling, which would split Hf 5d.", "The remaining notes are on the crystal's structure and ground state.", "r²SCAN can give a metal moments that are too large, or that the real one lacks, and can choose the wrong order."], "caution": "The crystal's structure or ground state is in some doubt; see the notes after the results.", "structure": {"cell": {"a": 9.872, "b": 4.35, "c": 8.131, "beta": 119.14}, "sites": [["Hf", "2a", 0, 0, 0], ["Hf", "4i", 0.3388, 0, 0.3271], ["Mn", "4i", 0.3812, 0, 0.7158], ["Ga", "4i", 0.0735, 0, 0.4016], ["Ga", "4i", 0.2965, 0, 0.958]], "relaxed_in": "r²SCAN", "starting_structure": "a calculated one from the Alexandria database"}, "values": {"filled_shells": {"Hf 5d": {"electrons_per_atom": 3.1, "centre_eV": -2.44, "lower_mark_eV": -6.4, "upper_mark_eV": -0.5}, "Mn 3d": {"electrons_per_atom": 5.6, "centre_eV": -2.84, "lower_mark_eV": -4.1, "upper_mark_eV": -0.9}, "Ga 4s": {"electrons_per_atom": 1.1, "centre_eV": -7.23, "lower_mark_eV": -9.6, "upper_mark_eV": -3.2}, "Ga 4p": {"electrons_per_atom": 2.5, "centre_eV": -3.28, "lower_mark_eV": -7.3, "upper_mark_eV": -1.0}}, "states_at_the_fermi_level_per_eV_per_atom": 0.45, "mean_states_per_eV_per_atom_in_ranges_from_the_fermi_level": {"−1.5 to 0 eV": 0.56, "−0.3 to 0 eV": 0.43, "0 to 0.3 eV": 0.45, "0 to 1.5 eV": 0.63}, "shares_at_the_fermi_level_percent": {"Hf 5d": 45, "Mn 3d": 30, "Ga 4p": 17, "Ga 4s": 2, "the rest": 5}, "states_at_the_fermi_level_per_eV_per_atom_of_its_element": {"Hf 5d": 0.61, "Mn 3d": 0.61, "Ga 4s": 0.018, "Ga 4p": 0.17}}, "ground_state": {"method": "r²SCAN", "program": "our DFT code", "energy_above_hull_meV_per_atom": 48, "magnetic_order": "antiferromagnetic"}, "notes_on_the_results": {"notes": ["Within 1.5 eV of the Fermi level the density of states, per eV and atom and averaged over about 0.1 eV, is highest (0.74) at the lower end of that range. Within 1.5 eV of the Fermi level it is lowest (0.39) at −0.40 eV.", "The remaining notes are on the crystal's structure and ground state.", "In its magnetic order, a distortion shifts atoms by up to 0.01 Å, which is averaged out in the structure that is given."]}, "run_times": {"this_property": ["Our DFT code, r²SCAN single point with density of states (18 atoms, 175 k-points, 1,170-point k-mesh for the density of states, spin-polarised): 2.8 min on 16 vCPUs (AMD EPYC)."]}}